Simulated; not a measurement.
{"formula": "Pa9O2N14", "space_group": "P-3", "property": "optical response and colour of a metal", "method": {"name": "r²SCAN", "program": "dft", "known_error": "In our tests on 21 metals, its reflectance near 633 nm missed the measured one by 4 percentage points in the median, but by 19 to 28 in copper, TiN and AuAl₂, and in an earlier test by 38 in VN."}, "notes": ["The spectrum is that of independent particles, without local fields or spin–orbit coupling. The free electrons' damping isn't calculated, but taken as 0.1 eV. The transitions between bands are smeared by 0.1 eV, and their lifetimes, which would smooth peaks and dips, are left out.", "A reflectance is a flat surface's at normal incidence, and the colour is that of its mirror reflection in daylight. They and ε are means over polarisations. The film is free-standing and has that mean ε, and the sunlight is AM1.5G. The sphere is far smaller than the wavelength, and a value for a range is a mean over photon energy.", "Correlation, which makes the electrons of a narrow f band heavier, is left out, so the real plasma energies are probably lower. r²SCAN misplaces the f levels of Pa, so the transitions from or to them are unreliable.", "The lowest plasmon is taken as the first energy at which ε₁ rises through zero with an ε₂ under 2, or under 5 if that zero is sharp. The strongest peak of energy loss can lie far higher. Over 8 eV ε₁ often grazes zero, so the plasmon can be many eV wide, and another zero could have counted. Its energy hasn't been tested against measurement.", "The remaining notes are on the crystal's structure and ground state.", "Few compounds of Pa have been made, so a missing competing phase is likelier than usual."], "structure": {"cell": {"a": 6.649, "c": 9.365}, "sites": [["Pa", "1a", 0, 0, 0], ["Pa", "2d", "1/3", "2/3", 0.0122], ["Pa", "6g", 0.0208, 0.3293, 0.3403], ["O", "2d", "1/3", "2/3", 0.2578], ["N", "2c", 0, 0, 0.254], ["N", "6g", 0.0262, 0.6692, 0.9043], ["N", "6g", 0.0357, 0.3613, 0.5918]], "relaxed_in": "r²SCAN", "starting_structure": "a calculated one from the Alexandria database"}, "values": {"unscreened_plasma_energy_of_free_electrons_eV": 1.2, "least_unscreened_plasma_energy_over_polarisations_eV": 1.15, "polarisation_of_plasmon_and_onset": "along c", "lowest_plasmon_eV": 16.62, "interband_onset_eV": null, "reflectance_percent": {"450 nm": 39, "550 nm": 33, "633 nm": 29, "650 nm": 29}, "permittivity_at_633_nm": {"ε1": 11, "ε2": 0.32}, "interband_ε2": {"0.5 eV": 3.8, "0.75 eV": 2.4, "1 eV": 1.3, "1.25 eV": 0.79, "1.5 eV": 0.62, "2 eV": 0.34, "3 eV": 12, "5 eV": 6.6}, "colour_CIELAB": {"L*": 64, "a*": -1, "b*": -7, "C*": 8}, "sunlight_absorbed_by_an_opaque_piece_percent": 72, "daylight_through_a_10_nm_film_percent": 60, "width_of_hyperbolic_range_eV": 0.0, "absorption_of_a_small_sphere_in_water_um2_per_um3": {"400 to 700 nm": 3.6, "700 to 1350 nm": 0.88}, "mean_interband_ε2_from_800_to_2500_nm": 1.7}, "ground_state": {"method": "r²SCAN", "program": "dft", "energy_above_hull_meV_per_atom": 19, "magnetic_order": "none"}, "notes_on_the_results": {"notes": ["The free electrons' plasma energy is 1.20 eV (1.1 across c and 1.3 along c). The plasmon is given for light polarised along c, where the crystal conducts best. That polarisation's ε₁ first rises through zero at 0.47 eV, but with an ε₂ of 5.4 that is too damped to count as a plasmon. The lowest zero that is sharp, or has little loss, is the plasmon at 16.62 eV.", "Up to 8 eV, the mean ε₂ of the transitions between bands has a local peak of 13 at 3.1 eV. For light polarised along c, the ε₂ of the transitions between bands is already over 1 at 0.3 eV, the lowest energy that is looked at, so no onset is given. But it falls under 1 higher up. Counting only energies below 5 eV, it stays there longest from 1.11 eV, and that stretch ends at 2.16 eV. A clear window, in which it stays under 1 just above the plasmon, is looked for only where the plasmon lies under 5 eV.", "The absorption of a small sphere of it in water has no strong, clear peak between 0.5 and 5 eV, but rises to 40 μm² per μm³ by 5 eV. The sphere's plasmon needs ε₁ near −3.5 and a small ε₂.", "The remaining notes are on the crystal's structure and ground state.", "The ground state's Fermi level lies about 0.2 eV below a gap of about 1.7 eV, with 1 hole between them for every 25 atoms. A functional without exact exchange, or a high symmetry, can spread out a carrier that the real crystal traps. DFT can miss strong correlation in the 5f bands of protactinium, so the real states at the Fermi level may be quite different."]}, "run_times": {"this_property": ["r²SCAN single point with independent-particle optics (25 atoms, 192 k-points, 318 bands, k·p interpolation between the k-points): 87 s on 16 vCPUs (AMD EPYC)."]}}